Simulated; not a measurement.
{"formula": "Cs2InAs", "space_group": "Amm2", "property": "refractive index and optical absorption", "method": {"name": "r²SCAN+rVV10 by independent particles, moved to HSE06's gap, without excitons, local fields, phonons or spin–orbit coupling", "program": "dft", "known_error": "In our tests on 54 crystals with direct gaps over 1.2 eV, it missed the refractive index measured below the gap by 3% on average, while Abbe numbers were about a quarter too high, and absorption near the edge was often only half the measured."}, "notes": ["Coordinates of k are in the reciprocal axes of the conventional cell."], "caution": "Some of these results are doubtful; see the notes after them.", "values": {"refractive_index_at_long_wavelengths": 2.95, "electronic_permittivity": 8.7, "refractive_index_at_589_nm": 2.9, "refractive_index_at_589_nm_by_polarisation": {"along a": 3.54, "along b": 2.12, "along c": 2.88}, "birefringence_at_long_wavelengths": 0.594, "birefringence_at_589_nm": 1.419, "abbe_number": null, "onset_of_direct_absorption_at_1_per_μm_eV": 0.67, "onset_above_band_gap_eV": 0.0, "onset_of_direct_absorption_at_10_per_μm_eV": 1.47, "direct_absorption_at_589_nm_per_μm": 15, "efficiency_of_an_ideal_solar_cell_0.5_μm_thick_by_direct_absorption_percent": 21.9}, "structure": {"cell": {"a": 4.306, "b": 5.7, "c": 13.902}, "sites": [["Cs", "2a", 0, 0, 0], ["Cs", "2b", 0.5, 0, 0.3058], ["In", "2a", 0, 0, 0.6968], ["As", "2b", 0.5, 0, 0.5796]], "relaxed_in": "r²SCAN+rVV10", "starting_structure": "a calculated one from the Alexandria database"}, "ground_state": {"method": "r²SCAN+rVV10", "program": "dft", "energy_above_hull_meV_per_atom": 85, "magnetic_order": "none"}, "notes_on_the_results": {"notes": ["Every transition is moved up by 0.24 eV, which makes the least direct gap 0.67 eV, as in HSE06. That is also its band gap.", "The transition across r²SCAN+rVV10's least direct gap, at a point near k = (0, 0.55, 0), is weak: its Kane energy 2|p|²/m is 0.32 eV, as a mean over polarisations (0.00 along a, 0.50 along b and 0.44 along c). The first transition at that point whose mean Kane energy is 1 eV or more lies 2.59 eV higher.", "Some polarisation reaches 1 per μm at 0.67 eV, and at 0.78 eV all of them do, a spread of 0.11 eV. By axis, it is first reached at 0.78 eV along a, 0.67 eV along b and 0.67 eV along c.", "Up to 8 eV, the mean ε₂, smoothed by 0.1 eV, has 5 peaks, of which the lowest in energy and the most prominent are 3.3 at 0.8 eV, 6.6 at 1.6 eV, 7.3 at 3.0 eV and 5.2 at 5.9 eV.", "Light of 589 nm lies above the direct gap, so the index there is the real part of a complex one, which we haven't tested and which can change fast with the wavelength. The mean index rises by 0.1201 from 656 to 486 nm, for an Abbe number of 15.9, which doesn't count, since the crystal absorbs at or near those wavelengths.", "Sunlight (AM1.5G) offers 61.1 mA/cm² above the band gap of 0.67 eV, of which a film 500 nm thick on a mirror, with no reflection at its front, absorbs 60.2. With only the radiative loss of a perfect absorber with that gap, a film's efficiency would be 21.9%.", "The onsets share the error of HSE06's gap. In our tests on 27 semiconductors to which it gave under 1 eV, HSE06 missed the measured gap by 0.2 eV on average.", "The remaining notes are on the crystal's structure and ground state.", "In r²SCAN+rVV10, a gap as narrow as this crystal's is often half the real one, or less."]}, "run_times": {"this_property": ["HSE06 single point with band energies (4 atoms, 96 k-points, bands at 2 k-points): 17 s on 16 vCPUs (Intel Xeon).", "r²SCAN+rVV10 single point with independent-particle optics (4 atoms, 200 k-points, 100-point k-mesh for the optics, 52 bands, k·p interpolation between the k-points): 22 s on 4 vCPUs (AMD EPYC).", "r²SCAN+rVV10 single point with independent-particle optics (4 atoms, 200 k-points, 1 k-point for the optics, 7 empty bands): 17 s on 4 vCPUs (AMD EPYC).", "Together these used 7.1 vCPU-minutes."]}}